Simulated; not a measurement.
{"formula": "Ba2SnSbS5", "space_group": "Cmc2_1", "property": "Bader charges", "method": {"name": "r²SCAN+rVV10, with Bader's analysis of the density", "program": "our DFT code", "known_error": "In our tests on over 100 crystals, our DFT code's and VASP's mean charges of an element differed by 0.01 e in the median, and by about 0.3 e at most, in perchlorates, where our DFT code's match a calculation with all the electrons."}, "notes": ["Sites are numbered by element in the order of the structure's list, and are given only where an element's atoms differ by 0.05 e or more.", "A Bader charge is not an oxidation state: in a salt it's usually smaller, and in an alloy it also counts how the atoms share the space.", "Our own script averages the atoms' charges, and gives any maximum of the density on a bond between two like atoms of a non-metal or metalloid to those atoms.", "Electrons between the atoms, as in an electride, count as an atom's unless the density has a maximum there.", "The values leave out spin–orbit coupling."], "values": {"mean_charges_e": {"Ba": 1.51, "Sn": 1.29, "Sb": 1.15, "S": -1.09}, "charges_of_unlike_sites_e": {"S1": -0.97, "S2": -1.1, "S3": -1.06, "S4": -1.14, "S5": -1.18}, "mean_basin_volumes_Å3": {"Ba": 26.4, "Sn": 19.7, "Sb": 22.5, "S": 29.9}}, "structure": {"cell": {"a": 4.486, "b": 17.929, "c": 12.176}, "sites": [["Ba", "4a", 0, 0.1144, 0], ["Ba", "4a", 0, 0.1277, 0.3821], ["Sn", "4a", 0, 0.4434, 0.237], ["Sb", "4a", 0, 0.2185, 0.6651], ["S", "4a", 0, 0.0365, 0.6538], ["S", "4a", 0, 0.2869, 0.0314], ["S", "4a", 0, 0.3143, 0.3223], ["S", "4a", 0, 0.3535, 0.6884], ["S", "4a", 0, 0.4967, 0.9174]], "relaxed_in": "r²SCAN+rVV10", "starting_structure": "a calculated one from the Alexandria database"}, "ground_state": {"method": "r²SCAN+rVV10", "program": "our DFT code", "energy_above_hull_meV_per_atom": 58, "magnetic_order": "none"}, "run_times": {"this_property": ["Our DFT code, r²SCAN+rVV10 single point with Bader charges (18 atoms, 180 k-points): 39 s on 16 vCPUs (AMD EPYC)."]}}